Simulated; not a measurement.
{"formula": "VTcSe4", "space_group": "Cm", "property": "orbital make-up of the electronic states", "method": {"name": "r²SCAN+rVV10, with Löwdin's projections of the states", "program": "our DFT code", "known_error": "In our tests on 61 crystals, our DFT code and VASP agreed within 0.05 eV on a centre and 1 point on a share nine times in ten, but another choice of orbitals often changes a share by 10 to 60% of itself, and typically moves a centre by 0.1 eV, or by 0.3 for an early metal's d and 0.7 for a metal's p."}, "notes": ["Our DFT code projects the states on free atoms' orbitals, made orthogonal by Löwdin's method, and our own script averages over energy, so counts and shares are approximate.", "A shell's centre is the mean energy of the middle 80% of its filled states, over all its element's atoms, and its marks are the means around their 10% and 90% points. Its count includes its share of the bonds, so a formally empty shell has one too.", "Energies are from the Fermi level, and states are counted down to −12 eV, or −17 for V 3d and Se 4p. A shell may have gaps between its marks, so its centre is a mean and needn't be a level. Weight in a distant band can pull a mark far out, and the centre too.", "Densities of states are of both spins, and are converged to about 5%, except beside narrow peaks and in dips. Those at the Fermi level are averaged over about 0.1 eV, so beside a steep edge they take in its tail.", "The rest of the states lies in shells that aren't named, such as most elements' outer s, or in no orbital, as between the atoms. Most metals' empty p shells aren't projected on, so their neighbours' counts and shares take in part of that weight.", "These states are calculated without spin–orbit coupling, which would split Se 4p."], "structure": {"cell": {"a": 13.218, "b": 3.236, "c": 5.822, "beta": 102.26}, "sites": [["V", "2a", 0, 0, 0], ["Tc", "2a", 0.4888, 0, 0.6101], ["Se", "2a", 0.0997, 0, 0.4276], ["Se", "2a", 0.3902, 0, 0.1758], ["Se", "2a", 0.6328, 0, 0.9605], ["Se", "2a", 0.855, 0, 0.6632]], "relaxed_in": "r²SCAN+rVV10", "starting_structure": "a calculated one from the Alexandria database"}, "values": {"filled_shells": {"V 3d": {"electrons_per_atom": 3.9, "centre_eV": -2.32, "lower_mark_eV": -6.0, "upper_mark_eV": -0.7}, "Tc 4d": {"electrons_per_atom": 5.8, "centre_eV": -2.99, "lower_mark_eV": -5.4, "upper_mark_eV": -1.0}, "Se 4p": {"electrons_per_atom": 4.3, "centre_eV": -3.43, "lower_mark_eV": -5.7, "upper_mark_eV": -1.1}}, "states_at_the_fermi_level_per_eV_per_atom": 0.35, "mean_states_per_eV_per_atom_in_ranges_from_the_fermi_level": {"−1.5 to 0 eV": 0.65, "−0.3 to 0 eV": 0.2, "0 to 0.3 eV": 0.59, "0 to 1.5 eV": 0.47}, "shares_at_the_fermi_level_percent": {"Se 4p": 47, "V 3d": 30, "Tc 4d": 21, "the rest": 3}, "states_at_the_fermi_level_per_eV_per_atom_of_its_element": {"V 3d": 0.61, "Tc 4d": 0.43, "Se 4p": 0.24}}, "ground_state": {"method": "r²SCAN+rVV10", "program": "our DFT code", "energy_above_hull_meV_per_atom": 57, "magnetic_order": "none"}, "notes_on_the_results": {"notes": ["Within 1.5 eV of the Fermi level the density of states, per eV and atom and averaged over about 0.1 eV, is highest (1.27) at −1.25 eV. Within 1.5 eV of the Fermi level it is lowest (0.18) at −0.15 eV."]}, "run_times": {"this_property": ["Our DFT code, r²SCAN+rVV10 single point with density of states (6 atoms, 726 k-points, 5,292-point k-mesh for the density of states): 1.9 min on 16 vCPUs (Intel Xeon)."]}}